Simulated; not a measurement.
{"formula": "Zn2VO4", "space_group": "P4_122", "property": "lattice thermal conductivity", "of": {"temperature_K": 300}, "method": {"name": "harmonic phonons by finite displacements in r²SCAN+U", "program": "Our DFT code for the forces and phonopy 4.13 for the interpolation, with our own scripts for the force constants and sums", "known_error": "In our tests of r²SCAN, 11 of 136 crystals with a measured structure had an imaginary mode, and in 7 crystals whose lowest mode was at 20i to 73i cm⁻¹, VASP's lay within 9 cm⁻¹ of it."}, "notes": ["Its magnetic state has less symmetry than its space group, as has any distortion that comes with it, which can split modes, and where it makes two kinds of one named point, the softer is listed.", "The remaining notes are on the crystal's structure and ground state.", "r²SCAN+U can choose the wrong magnetic order, or give one to a crystal that really has none.", "A U can give moments to a compound with one d electron that really has none, as it does the metal SrVO₃, and VO₂, whose ions really pair."], "caution": "Some of these results are doubtful; see the notes after them.", "values": {"conductivity_W_per_m_K": null}, "structure": {"cell": {"a": 5.943, "c": 8.365}, "sites": [["Zn", "4a", 0, 0.2468, 0], ["Zn", "4c", 0.2524, 0.2524, 0.375], ["V", "4b", 0.5, 0.2437, 0], ["O", "8d", 0.0264, 0.269, 0.7501], ["O", "8d", 0.2695, 0.486, 0.9828]], "relaxed_in": "r²SCAN+U (U = 1 eV on V)", "starting_structure": "a calculated one from the Alexandria database"}, "ground_state": {"method": "r²SCAN+U", "program": "our DFT code", "energy_above_hull_meV_per_atom": 19, "magnetic_order": "antiferromagnetic"}, "notes_on_the_results": {"notes": ["No conductivity was calculated, since the Boltzmann equation needs every phonon to be real.", "There are imaginary modes at 6 of the 6 wavevectors that were calculated. The lowest calculated mode is 246i cm⁻¹ at Γ. It has 83% of its kinetic energy on O. O moves furthest. So the crystal would distort at 0 K, unless zero-point motion prevents it. Heat can make such a structure stable, which harmonic phonons can't show."]}, "run_times": {"this_property": ["Our DFT code, r²SCAN+U single point, 194 runs (spin-polarised): from 88 s (28 atoms, 128 k-points) to 7.7 min (56 atoms, 64 k-points) on 16 vCPUs, summing to 12 h.", "Our DFT code, PBEsol+U single point, 4 runs (28 atoms, spin-polarised): from 37 s to 44 s (both of those: 32 k-points) on 4 vCPUs (AMD EPYC), summing to 2.8 min.", "Our DFT code, PBEsol+U single point (28 atoms, 150 k-points, spin-polarised): 70 s on 16 vCPUs (AMD EPYC).", "Our DFT code, PBEsol+U search for the lowest filling of the orbitals, 2 runs (28 atoms, 8 k-points, spin-polarised, light settings): 2.1 to 7.3 min each on 4 vCPUs (AMD EPYC).", "Our DFT code, PBEsol+U relaxation, 2 runs (28 atoms, spin-polarised): 32 s (32 k-points, 7 steps) and 73 s (36 k-points, 14 steps) on 16 vCPUs (AMD EPYC).", "Our DFT code, PBEsol+U single point with band energies, 3 runs (28 atoms, 150 k-points, spin-polarised): from 60 s (bands at 49 k-points) to 67 s (bands at 79 k-points) on 16 vCPUs (AMD EPYC), summing to 3.1 min.", "Our DFT code, PBEsol+U DFPT permittivity and Born charges with their ground state (28 atoms, 72 k-points, 288-point k-mesh for the field's response in a reduced basis, spin-polarised): 7.3 min on 32 vCPUs (AMD EPYC).", "phonopy, phonon spectrum and thermal properties from given force constants (28 atoms): 8 s on 4 vCPUs (AMD EPYC).", "phonopy, phonon density of states from given force constants (28 atoms): 4 s on 4 vCPUs (AMD EPYC).", "Together these used 197 vCPU-hours."]}}